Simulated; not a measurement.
{"formula": "CeNi2Al3", "space_group": "P6/mmm", "property": "optical response and colour of a metal", "method": {"name": "r²SCAN", "program": "dft", "known_error": "In our tests on 21 metals, its reflectance near 633 nm missed the measured one by 4 percentage points in the median, but by 19 to 28 in copper, TiN and AuAl₂, and in an earlier test by 38 in VN."}, "notes": ["The spectrum is that of independent particles, without local fields or spin–orbit coupling. The free electrons' damping isn't calculated, but taken as 0.1 eV. The transitions between bands are smeared by 0.1 eV, and their lifetimes, which would smooth peaks and dips, are left out.", "A reflectance is a flat surface's at normal incidence, and the colour is that of its mirror reflection in daylight. They and ε are means over polarisations. The film is free-standing and has that mean ε, and the sunlight is AM1.5G. The sphere is far smaller than the wavelength, and a value for a range is a mean over photon energy. The dip is the lowest clear local minimum from 390 to 750 nm, and its place is only rough.", "These are the figures of the magnetic order that is given, and can change much with that order. The plasma energy and colour can be far off if the moments are false. Correlation, which makes the electrons of a narrow f band heavier, is left out, so the real plasma energies are probably lower. r²SCAN misplaces the f levels of Ce, so the transitions from or to them are unreliable.", "The lowest plasmon is taken as the first energy at which ε₁ rises through zero with an ε₂ under 2, or under 5 if that zero is sharp. The strongest peak of energy loss can lie far higher. Over 8 eV ε₁ often grazes zero, so the plasmon can be many eV wide, and another zero could have counted. Its energy hasn't been tested against measurement.", "The remaining notes are on the crystal's structure and ground state.", "r²SCAN leaves the 4f electron of trivalent Ce at the Fermi level, which can make an insulator a metal. A partly filled 4f shell has several states in r²SCAN, and a calculation can end in one that is up to 0.1 eV per atom above the lowest.", "r²SCAN can give a metal moments that are too large, or that the real one lacks, and can choose the wrong order."], "values": {"unscreened_plasma_energy_of_free_electrons_eV": 3.43, "least_unscreened_plasma_energy_over_polarisations_eV": 3.1, "polarisation_of_plasmon_and_onset": "along c", "lowest_plasmon_eV": 15.54, "interband_onset_eV": null, "reflectance_percent": {"450 nm": 48, "550 nm": 42, "633 nm": 47, "650 nm": 49}, "permittivity_at_633_nm": {"ε1": -0.13, "ε2": 13}, "dip_in_reflectance": {"wavelength_nm": 520, "reflectance_percent": 42}, "interband_ε2": {"0.5 eV": 72, "0.75 eV": 47, "1 eV": 34, "1.25 eV": 25, "1.5 eV": 19, "2 eV": 13, "3 eV": 16, "5 eV": 10}, "plasmonic_quality_−ε1/ε2_at_633_nm": 0.01, "colour_CIELAB": {"L*": 72, "a*": 5, "b*": -4, "C*": 6}, "sunlight_absorbed_by_an_opaque_piece_percent": 44, "daylight_through_a_10_nm_film_percent": 33, "width_of_hyperbolic_range_eV": 0.0, "absorption_of_a_small_sphere_in_water_um2_per_um3": {"400 to 700 nm": 15, "700 to 1350 nm": 6.7}, "mean_interband_ε2_from_800_to_2500_nm": 36}, "structure": {"cell": {"a": 5.267, "c": 4.023}, "sites": [["Ce", "1a", 0, 0, 0], ["Ni", "2c", "1/3", "2/3", 0], ["Al", "3g", 0.5, 0, 0.5]], "relaxed_in": "r²SCAN", "starting_structure": "a calculated one from the Materials Project"}, "ground_state": {"method": "r²SCAN", "program": "dft", "energy_above_hull_meV_per_atom": 13, "magnetic_order": "antiferromagnetic"}, "notes_on_the_results": {"notes": ["The free electrons' plasma energy is 3.43 eV (3.2 across c and 3.9 along c). The plasmon is given for light polarised along c, where the crystal conducts best. That polarisation's ε₁ first rises through zero at 2.09 eV, but with an ε₂ of 13 that is too damped to count as a plasmon. The lowest zero that is sharp, or has little loss, is the plasmon at 15.54 eV.", "Up to 8 eV, the mean ε₂ of the transitions between bands has a local peak of 17 at 2.8 eV. For light polarised along c, the ε₂ of the transitions between bands is already over 1 at 0.3 eV, the lowest energy that is looked at, so no onset is given. A clear window, in which it stays under 1 just above the plasmon, is looked for only where the plasmon lies under 5 eV.", "At 633 nm, by axis, ε is 1.1 + 13i across c and −2.6 + 14i along c. Depending on the polarisation, it reflects 45% across c and 52% along c, a contrast of 7 points.", "The absorption of a small sphere of it in water has no strong, clear peak between 0.5 and 5 eV, but rises to 50 μm² per μm³ by 5 eV. The sphere's plasmon needs ε₁ near −3.5 and a small ε₂.", "From 3.84 eV to 4.35 eV, ε₁ is negative for one polarisation and positive for another, and that is the widest of several such stretches. But to count as hyperbolic it has to be larger in size than ε₂ in both, and no such range is 0.05 eV wide. Within that stretch it comes nearest at 4.20 eV, where ε is −1.6 + 9.8i across c and 1.1 + 11i along c.", "The remaining notes are on the crystal's structure and ground state.", "The crystal lies 13 meV per atom above another structure of this formula, one built by analogy with a form of LaNi₂Al₃, in space group Cmcm."]}, "run_times": {"this_property": ["r²SCAN single point with independent-particle optics (12 atoms, 600 k-points, 103 empty bands, spin-polarised): 30 min on 16 vCPUs (AMD EPYC)."]}}